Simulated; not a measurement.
{"formula": "NbMn2", "space_group": "P6_3/mmc", "property": "a structure, formation energy and energy above competing phases from up to four learned potentials", "method": {"name": "a look by learned potentials, starting from the crystal as relaxed in r²SCAN", "program": "UPET 0.3.1; MACE 0.3.16; ASE 3.30", "run_in": "the learned potential PET-OMATPES", "as_run": ["Learned potentials relaxed the crystal again, with its symmetry kept, so the structure and all values here come from their relaxations and not from DFT's. They give no moments and no gap. This is PET-OMATPES's structure."], "in_general": "Up to four learned potentials, and not DFT, relax the crystal, its elements and its likeliest competing phases: PET-MAD 1.6 and PET-OMATPES, which learned r²SCAN, and PET-OMat and MACE-MPA-0, which learned PBE. The first that suits it gives the values. None has dispersion or tells magnetic orders apart. For nine in ten dense, nonmagnetic crystals, volume was within 1% of r²SCAN's, and energy above competing phases within 25 meV per atom. ASE relaxes each structure, and our own scripts compare their energies. A gas is taken as a solid, with a fixed correction to r²SCAN's gas in the potentials that learned that functional.", "caveats": ["In our tests against r²SCAN, PET-OMATPES's formation energies were typically 0.05 eV too low for each Mn (with a scatter of 0.07)."]}, "notes": ["potential | learned from | space group | volume (Å³ per atom) | formation energy (eV per atom) | height above the lowest mixture (meV per atom) | height above the formula's lowest other listed structure (meV per atom)", "In our tests against r²SCAN, PET-OMATPES's formation energies were typically 0.05 eV too low for each Mn (with a scatter of 0.07).", "Fixed settings of the potentials' relaxations of a crystal and its competing phases, unless a run says otherwise: BFGS moves the atoms and the cell together, in steps of up to 0.15 Å, until the forces are under 0.003 eV/Å or ten energies in a row lie within 0.04 meV per atom. It stops after 300 steps, or fewer in a cell of over 20 atoms, and has then settled only if its energy moved by under 2 meV per atom in the last fifth of those steps."], "values": {"volume_in_a_learned_potential_at_its_own_relaxed_structure_in_Å³_per_atom": 14.84, "formation_energy_in_a_learned_potential_at_its_own_relaxed_structures_in_eV_per_atom": -0.074, "energy_above_competing_phases_in_a_learned_potential_at_its_own_relaxed_structures_in_meV_per_atom": -14}, "structure": {"cell": {"a": 5.028, "c": 8.046}, "sites": [["Nb", "4f", "1/3", "2/3", 0.069], ["Mn", "2a", 0, 0, 0], ["Mn", "6h", 0.8282, 0.6564, 0.25]], "relaxed_in": "r²SCAN", "starting_structure": "a calculated one from the Materials Project"}, "notes_on_the_results": {"notes": ["Learned potentials relaxed the crystal again, with its symmetry kept, so the structure and all values here come from their relaxations and not from DFT's. They give no moments and no gap. This is PET-OMATPES's structure.", "Relaxed NbMn₂: space group P6_3/mmc, 12 atoms in the primitive cell, 14.84 Å³ per atom, 7.56 g/cm³", "{\"group\": \"P6_3/mmc\", \"cell\": {\"a\": 5.09, \"c\": 7.939}, \"sites\": [[\"Nb\", \"4f\", \"1/3\", \"2/3\", 0.06], [\"Mn\", \"2a\", 0, 0, 0], [\"Mn\", \"6h\", 0.8302, 0.6604, 0.25]]}", "Neighbours: Nb has 12 Mn (3 at 2.85, 6 at 2.96 and 3 at 2.98 Å) and 4 Nb (1 at 3.02 and 3 at 3.09 Å). Mn1 has 6 Mn at 2.49 Å and 6 Nb at 2.98 Å [icosahedron]. Mn2 has 6 Mn (2 at 2.49, 2 at 2.50 and 2 at 2.59 Å) and 6 Nb (2 at 2.85 and 4 at 2.96 Å) [icosahedron].", "PET-OMATPES | r²SCAN | P6_3/mmc | 14.84 | −0.074 | −14 | −1", "PET-OMat | PBE | P6_3/mmc | 13.19 | −0.141 | −76 | −7", "MACE-MPA-0 | PBE | P6_3/mmc | 13.16 | −0.163 | −73 | −9", "Each potential's energies are on its own scale. It relaxed the elements too, and the listed phases that were likeliest to compete: 5 compounds of other formulas and 2 other structures of this formula. In PET-OMATPES the energy above these competing phases is −14 meV per atom, which is the height above the mixture. The crystal lies within 5 meV per atom of the lowest other listed structure in that potential, which counts as a tie.", "PET-MAD is left out, since it learned from calculations without spin. Given the above, the following numbers count as no result, and can be far off. PET-MAD gave a volume of 12.99 Å³ per atom, a formation energy of −0.176 eV per atom, a height of −88 meV per atom above the lowest mixture and a height of −4 meV per atom above the formula's lowest other listed structure.", "In each potential, the lowest mixture is 72% Nb₆Mn₇ (structure by analogy, space group R-3m) and 28% elemental Mn (space group I-43m), by atoms. In each potential, the formula's lowest other listed structure is NbMn₂ (space group P6_3/mmc).", "Relaxing the crystal took 21 steps in PET-OMATPES (from PET-OMat's result), 11 steps in PET-OMat and 12 steps in MACE-MPA-0."]}, "run_times": {"this_calculation": ["The learned potentials MACE-MPA-0, PET-MAD, PET-OMat and PET-OMATPES, relaxation in each, 11 runs: from 22 s (1 atom) to 68 s (39 atoms) on 4 vCPUs, summing to 6.7 min."]}}